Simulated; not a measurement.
{"formula": "Rb3Tl2InCl6", "space_group": "C2/m", "property": "refractive index and optical absorption", "method": {"name": "r²SCAN+rVV10 by independent particles, moved to HSE06's gap, without excitons, local fields, phonons or spin–orbit coupling", "program": "dft", "known_error": "In our tests on 54 crystals with direct gaps over 1.2 eV, it missed the refractive index measured below the gap by 3% on average, while Abbe numbers were about a quarter too high, and absorption near the edge was often only half the measured."}, "notes": ["If p, d or f levels of Tl form a band edge, spin–orbit coupling mixes them, which can brighten a weak or forbidden transition, though not one that parity forbids, and can shrink the spread between polarisations.", "The onsets share the error of HSE06's gap. In our tests on 150 semiconductors to which it gave 1 to 4 eV, HSE06 missed the measured gap by 0.3 eV on average, and was up to about 1 eV too narrow in ionic ones.", "In our tests on five halides of Tl or Pb, HSE06's gap with the coupling was 0.4 to 1.0 eV narrower than the measured one.", "Coordinates of k are in the reciprocal axes of the conventional cell.", "The remaining notes are on the crystal's structure and ground state.", "Without spin–orbit coupling, the gap in r²SCAN+rVV10 of a halide of Tl or Pb is typically about 10% too narrow.", "With spin–orbit coupling a gap in r²SCAN+rVV10 is usually too narrow, so it needn't be nearer the real one than the gap without."], "caution": "Some of these results are doubtful; see the notes after them.", "structure": {"cell": {"a": 19.867, "b": 4.569, "c": 9.11, "beta": 103.04}, "sites": [["Rb", "2a", 0, 0, 0], ["Rb", "4i", 0.3334, 0, 0.666], ["Tl", "4i", 0.3333, 0, 0.1662], ["In", "2c", 0, 0, 0.5], ["Cl", "4i", 0.1654, 0, 0.5861], ["Cl", "4i", 0.1675, 0, 0.0818], ["Cl", "4i", 0.499, 0, 0.2533]], "relaxed_in": "r²SCAN+rVV10", "starting_structure": "a calculated one from the Alexandria database"}, "values": {"refractive_index_at_long_wavelengths": 1.81, "electronic_permittivity": 3.28, "refractive_index_at_589_nm": 1.86, "birefringence_at_long_wavelengths": 0.003, "birefringence_at_589_nm": 0.003, "abbe_number": 23, "onset_of_direct_absorption_at_1_per_μm_eV": 4.17, "onset_above_band_gap_eV": 0.4, "onset_of_direct_absorption_at_10_per_μm_eV": 4.54, "direct_absorption_at_589_nm_per_μm": 0, "efficiency_of_an_ideal_solar_cell_0.5_μm_thick_by_direct_absorption_percent": 0.0}, "ground_state": {"method": "r²SCAN+rVV10", "program": "dft", "energy_above_hull_meV_per_atom": 53, "magnetic_order": "none"}, "notes_on_the_results": {"notes": ["Every transition is moved up by 0.61 eV, which makes the least direct gap 3.88 eV, as in HSE06. The band gap in HSE06 is 3.77 eV, and without phonons nothing is absorbed between the two.", "The transition across r²SCAN+rVV10's least direct gap, at the zone-boundary point k = (1, 0, −0.5), is weak: its Kane energy 2|p|²/m is 0.54 eV, as a mean over polarisations. The first transition at that point whose mean Kane energy is 1 eV or more lies 0.69 eV higher.", "Some polarisation reaches 1 per μm at 3.92 eV, and at 4.43 eV all of them do, a spread of 0.50 eV. The first polarisation lies at 34° from c and the last at 50° from a, 86° apart.", "Up to 11 eV, the mean ε₂, smoothed by 0.1 eV, has peaks of 1.4 at 4.8 eV, 2.6 at 5.6 eV, 6.2 at 6.5 eV and 2.0 at 10.3 eV.", "Spin–orbit coupling, which is left out, narrows the least direct gap by 0.12 eV, and may move the onsets by as much."]}, "run_times": {"this_property": ["HSE06 single point with band energies (12 atoms, 15 k-points, bands at 6 k-points): 17 s on 16 vCPUs (Intel Xeon).", "r²SCAN+rVV10 single point with independent-particle optics (12 atoms, 36 k-points, 124 bands, k·p interpolation between the k-points): 80 s on 4 vCPUs (Intel Xeon).", "r²SCAN+rVV10 single point with independent-particle optics (12 atoms, 36 k-points, 1 k-point for the optics, 29 empty bands): 51 s on 4 vCPUs (Intel Xeon).", "Together these used 13 vCPU-minutes."]}}